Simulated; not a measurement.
{"formula": "PdAs2", "space_group": "C2/c", "property": "elastic stiffness", "method": {"name": "r²SCAN, from the stresses under strains of about 1% with the atoms relaxed, at 0 K", "program": "dft", "known_error": "In our tests of r²SCAN on semiconductors and insulators without moments, the bulk modulus was typically 6% from the measured one (167 crystals), and the shear modulus 4%, mostly too high (57)."}, "notes": ["The constants are the independent ones, in Voigt's notation, with x along a and y in the plane of a and b.", "The first three moduli are a polycrystal's, as Hill's means of Reuss's and Voigt's bounds, and they give the sound speeds and the Debye temperature. The hydrostatic bulk modulus is a single crystal's, in the limit of zero pressure. The minimum conductivity is Cahill's estimate of what vibrations alone would carry in the same solid fully disordered, at high temperature, and isn't the crystal's.", "An elastically stable crystal can still have unstable vibrations."], "caution": "Some of these results are doubtful; see the notes after them.", "structure": {"cell": {"a": 7.159, "b": 6.207, "c": 6.223, "beta": 120.17}, "sites": [["Pd", "4c", 0.25, 0.25, 0], ["As", "8f", 0.1958, 0.1154, 0.3337]], "relaxed_in": "r²SCAN", "starting_structure": "a calculated one from the Alexandria database"}, "values": {"bulk_modulus_GPa": 88.6, "shear_modulus_GPa": 46.3, "young_modulus_GPa": 118, "poisson_ratio": 0.28, "elastically_stable": true, "elastic_constants_GPa": {"C11": 95.1, "C12": 58.6, "C13": 78.3, "C22": 252, "C23": 77.0, "C33": 173, "C44": 79.9, "C55": 69.5, "C66": 29.5, "C15": -31.0, "C25": -11.3, "C35": -58.3, "C46": -20.7}, "density_g_per_cm3": 7.12, "hydrostatic_bulk_modulus_GPa": 71.8, "bulk_modulus_bounds_GPa": [71.8, 105], "shear_modulus_bounds_GPa": [36.4, 56.2], "universal_anisotropy_index": 3.2, "bulk_over_shear_modulus": 1.91, "young_moduli_along_x_y_z_GPa": [56.3, 203, 85.3], "linear_compressibilities_along_x_y_z_per_TPa": [9.33, 1.04, 3.57], "longitudinal_sound_speed_km_per_s": 4.6, "transverse_sound_speed_km_per_s": 2.55, "mean_sound_speed_km_per_s": 2.84, "debye_temperature_K": 312, "minimum_lattice_thermal_conductivity_W_per_m_K": 0.73}, "measured": ["Measured on PdAs2 (pyrite, Pa-3): density 7.93 g/cm³ (single crystal, calculated from the measured unit cell).", "Measured on PdAs2 (pyrite, Pa-3): density 7.94 g/cm³ (298 K)."], "ground_state": {"method": "r²SCAN", "program": "dft", "energy_above_hull_meV_per_atom": 14, "magnetic_order": "none"}, "notes_on_the_results": {"notes": ["The crystal is so anisotropic that its polycrystal's moduli are only a rough guide.", "The remaining notes are on the crystal's structure and ground state.", "The crystal lies 14 meV per atom above another structure of this formula, a measured one (COD 9012346) in space group Pa-3.", "At its size, the gap in r²SCAN is typically 20 to 40% too narrow, by our tests, and can be under half the real one."]}, "run_times": {"this_property": ["r²SCAN relaxation in a fixed cell for the elastic constants, 9 runs (6 atoms, 441 k-points): from 10 s (3 steps) to 23 s (4 steps) on 16 vCPUs (AMD EPYC), summing to 2.2 min."]}}